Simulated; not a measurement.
{"formula": "Rb2AgVS4", "space_group": "Fddd", "property": "relaxed structure and ground state", "method": {"name": "LAK", "program": "VASP 6.6.1", "in_general": "The crystal is relaxed with density functional theory in VASP, a plane-wave PAW code, using LAK, a meta-GGA functional, with spin. DFT starts from a learned potential's guess (PET-MAD or PET-OMat) where that lies near the starting structure, and from the starting structure too where the guess goes far. A few collinear magnetic orders are tried wherever a moment survives, and the relaxation keeps the starting symmetry unless such an order lowers it. All this is at 0 K, for perfectly ordered crystals, without zero-point energy, spin–orbit coupling, a Hubbard U or long-range dispersion forces. VASP gives the energies, forces and stresses, and our own optimiser moves the atoms and the cell, with the stress corrected for the finite cutoff."}, "values": {"volume_Å3_per_atom": 28.92, "density_g_per_cm3": 3.29, "formation_energy_eV_per_atom": -1.156, "band_gap_eV": 1.68, "least_direct_gap_eV": 1.79, "magnetic_order": "none"}, "structure": {"origin_choice": 2, "cell": {"a": 5.96, "b": 13.495, "c": 23.013}, "sites": [["Rb", "16g", 0.125, 0.125, 0.4441], ["Ag", "8a", 0.125, 0.125, 0.125], ["V", "8b", 0.125, 0.125, 0.625], ["S", "32h", 0.0741, 0.2779, 0.9307]], "relaxed_in": "LAK", "starting_structure": "a measured one from the Crystallography Open Database", "before_relaxation": {"space_group": "Fddd", "origin_choice": 2, "cell": {"a": 5.82, "b": 13.359, "c": 23.184}, "sites": [["Rb", "16g", 0.125, 0.125, 0.4451], ["Ag", "8a", 0.125, 0.125, 0.125], ["V", "8b", 0.125, 0.125, 0.625], ["S", "32h", 0.0785, 0.2775, 0.9302]]}}, "measured": ["Measured at an unlisted temperature: a = 5.820 Å, b = 13.359 Å and c = 23.184 Å (Bensch and Dürichen, Chemische Berichte, 1996; COD 1509519). The relaxed volume is 2.7% larger. In the measured cell, the relaxed fractional coordinates put every atom within 0.03 Å of its measured place."], "notes_on_the_results": {"notes": ["Relaxed Rb₂AgVS₄: space group Fddd, 16 atoms in the primitive cell, 28.92 Å³ per atom, 3.29 g/cm³", "Neighbours: Rb has 8 S at 3.38 to 3.89 Å. Ag has 4 S at 2.56 Å and 2 V at 2.98 Å [AgS₄ tetrahedron, angles 91 to 120°]. V has 4 S at 2.18 Å and 2 Ag at 2.98 Å [VS₄ tetrahedron, angles 106 to 114°]. S has 1 V at 2.18 Å, 1 Ag at 2.56 Å (V–S–Ag 77°) and 4 Rb at 3.38 to 3.89 Å.", "Formation energy: −1.156 eV per atom, from bcc Rb (space group Im-3m), fcc Ag (space group Fm-3m), bcc V (space group Im-3m, antiferromagnetic in LAK, unlike the real metal) and orthorhombic S₈ (space group Fddd).", "Magnetism: no moments survive from a start with parallel spins.", "Band gap (LAK): 1.68 eV, indirect, from a point near k = (0.5, 0, 0.05) to Γ. The least direct gap is 1.79 eV, at a point near k = (0.49, 0, 0). Here k is in the reciprocal axes of the conventional cell."]}, "run_times": {"this_calculation": ["VASP, LAK single point, 2 runs (16 atoms): 6.3 min (15 k-points, spin-polarised, light settings) and 9.5 min (48 k-points) on 4 vCPUs (AMD EPYC).", "The learned potential PET-OMat, finite-difference Hessian to precondition DFT's relaxation (16 atoms): 10 s on 4 vCPUs (AMD EPYC).", "VASP, LAK relaxation (16 atoms, 15 k-points, 5 steps): 8.9 min on 16 vCPUs (AMD EPYC).", "VASP, LAK single point with band energies (16 atoms, 20 k-points, bands at 121 k-points): 20 min on 16 vCPUs (AMD EPYC).", "Together these used 8.7 vCPU-hours."]}}